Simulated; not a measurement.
{"formula": "LaInGeS4", "space_group": "P2_1", "property": "spontaneous polarisation and its reversal", "method": {"name": "r²SCAN+rVV10, by the Berry phase along a path from a relaxed non-polar structure, at 0 K", "program": "The DFT code, with our own scripts for that structure, the path, the branch and the barrier", "known_error": "In our tests on 22 ferroelectric phases, the polarisation at 0 K was typically 28% from the one measured at finite temperature and usually too high, by half or more in all five with barriers under 5 meV per atom. At worst it was 6.6 times the measured one in SrBi₂Ta₂O₉ and 3.5 times in Sn₂P₂S₆, or 1.9 and 2.3 times other published values, which we took up only after seeing those misses. No measurement tests the barrier or the field."}, "notes": ["The polarisation is the change from the reference, a non-polar structure halfway to the reversed crystal, on the one branch that the Berry phase follows over 6 points of a path from there to the crystal, which are interpolated and not relaxed. It is the charge that this route carries, and one that moves other atoms, or turns whole molecules, can give another size or the opposite sign.", "The reference was relaxed with its symmetry held, and is given with its own axes, origin and order of sites.", "The shifts of the crystal's sites run from the reference to the crystal, and are measured from the mean of the S atoms.", "The reference is the top of the path. Another route could be easier.", "The ideal field comes from the path's steepest slope of the energy against the polarisation, with the whole crystal turning over at once. Real crystals switch at far lower fields, by moving the walls between domains, if they don't break down first.", "The search went on to far references, which take a large shear, or a shift of over 1.2 Å for some atom or 0.56 Å as a root mean square.", "Of six far references that were found, DFT was given only the two that a learned potential, PET-OMat, chose after relaxing each itself. No value here is the potential's.", "References were sought only in the crystal's primitive cell. An antipolar order that needs a larger cell wasn't tried, and could lie far lower, even below the crystal.", "The remaining notes are on the crystal's structure and ground state.", "The gap in r²SCAN+rVV10 is typically 20 to 30% too narrow, by our tests."], "caution": "The crystal's structure or ground state is in some doubt; see the notes after the results.", "values": {"spontaneous_polarisation_μC_per_cm2": 3.8, "switching_barrier_upper_bound_meV_per_atom": 5.2, "polar_well_depth_upper_bound_meV_per_atom": 5.2, "ideal_switching_field_upper_bound_MV_per_cm": 13.5, "its_components_along_the_axes_μC_per_cm2": {"b": 3.8}, "quanta_between_branches_μC_per_cm2": {"b": 29.6}, "shifts_along_the_polarisation_Å": {"La": -0.2, "In": 0.42, "Ge": 0.01, "S1": -0.1, "S2": -0.07, "S3": 0.25, "S4": -0.08}, "reference_band_gap_eV": 1.67, "reference_energy_above_the_crystal_meV_per_atom": 5.2, "reference_structure": {"space_group": "P2_1/m", "cell": {"a": 6.667, "b": 6.6, "c": 8.451, "beta": 107.28}, "sites": [["La", "2e", 0.2373, 0.25, 0.0596], ["In", "2e", 0.2684, 0.25, 0.571], ["Ge", "2e", 0.784, 0.25, 0.1939], ["S", "2e", 0.5872, 0.25, 0.36], ["S", "2e", 0.5958, 0.25, 0.9261], ["S", "4f", 0.0021, 0.5098, 0.2321]]}}, "structure": {"cell": {"a": 6.658, "b": 6.712, "c": 8.517, "beta": 107.42}, "sites": [["La", "2a", 0.2355, 0, 0.0554], ["In", "2a", 0.2801, 0.0933, 0.5676], ["Ge", "2a", 0.2111, 0.5316, 0.8064], ["S", "2a", 0.0244, 0.2744, 0.2364], ["S", "2a", 0.0147, 0.2599, 0.7778], ["S", "2a", 0.4046, 0.5675, 0.0688], ["S", "2a", 0.4103, 0.5181, 0.6423]], "relaxed_in": "r²SCAN+rVV10", "starting_structure": "a calculated one from the Open Quantum Materials Database"}, "ground_state": {"method": "r²SCAN+rVV10", "program": "dft", "energy_above_hull_meV_per_atom": 126, "magnetic_order": "none"}, "notes_on_the_results": {"notes": ["The path has a gap at every point that was calculated.", "A far one, in space group P2_12_12, lies 101 meV per atom above the crystal. It gives no polarisation, since a point on the way to it couldn't be calculated.", "A far one, in space group P2_12_12, lies 101 meV per atom above the crystal. It gives no polarisation, since on the way to it the gap closes, or falls under 0.15 eV, in r²SCAN+rVV10 (whose gaps are usually too narrow).", "The remaining notes are on the crystal's structure and ground state.", "The crystal's relaxation moved far from the starting structure."]}, "run_times": {"this_property": ["r²SCAN+rVV10 relaxation, 6 runs (14 atoms): from 11 s (120 k-points, 2 steps) to 26 s (36 k-points, 13 steps) on 16 vCPUs (AMD EPYC), summing to 1.8 min.", "r²SCAN+rVV10 single point with band energies, 7 runs (14 atoms): from 6 s (24 k-points, bands at 49 k-points) to 18 s (72 k-points, bands at 104 k-points) on 16 vCPUs (AMD EPYC), summing to 79 s.", "r²SCAN+rVV10 single point with band energies, 3 runs (14 atoms): from 17 s (24 k-points, bands at 20 k-points) to 24 s (72 k-points, bands at 10 k-points) on 4 vCPUs (AMD EPYC), summing to 65 s.", "r²SCAN+rVV10 single point with Berry-phase polarisation, 18 runs (14 atoms): from 9 s (100 k-points) to 22 s (180 k-points) on 16 vCPUs (AMD EPYC), summing to 4.3 min.", "The learned potential PET-OMat, screening of polarisation-switching paths (14 atoms, 6 paths): 23 s on 4 vCPUs (Intel Xeon).", "r²SCAN+rVV10 single point, 2 runs (14 atoms, 120 k-points): 23 to 24 s each on 4 vCPUs (AMD EPYC).", "r²SCAN+rVV10 single point with Berry-phase polarisation, stopped by an error, 4 runs (14 atoms, 180 k-points): 72 to 77 s each on 16 vCPUs (AMD EPYC), summing to 5.0 min.", "Together these used 3.4 vCPU-hours."]}}